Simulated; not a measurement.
{"formula": "Ca2Mg3Pt2In", "space_group": "Cm", "property": "relaxed structure and formation energy", "method": {"name": "r²SCAN", "program": "our DFT code", "known_error": "On alloys and other crystals with few anions or none in our tests, it missed measured formation enthalpies by 0.05 eV per atom and volumes by 1.5% on average. Its competing phases and elements may have used any of our builds. Put on one zero, their energies agreed within 0.13 meV per atom in nine of ten, but about one magnetic run in fifty ended in another state."}, "notes": ["A learned potential took the relaxation's first steps, and DFT finished it. No distortion of lower symmetry was looked for, except any that an order of spins or orbitals brings, so the crystal may be unstable against one.", "The values with spin–orbit coupling rest on a further run, with no atom moved. All the others leave it out. In our tests on six compounds, our DFT code and VASP differed by 0.01 eV per atom on average in the coupling's effect on the formation energy.", "The hull is built from a list of measured and predicted phases of these elements, in the same method. Most of those were relaxed by a learned potential and then loosely by DFT, which in a few left the potential's cell as it was.", "In our tests the cohesive energies of 22 transition metals missed by 0.4 eV per atom on average, and a compound carries its elements' errors in proportion.", "The states at the Fermi level are averaged over about 0.1 eV.", "A label such as Ca1 counts that element's sites, in the structure's order.", "Our list of phases has no other structure of this formula, so none was compared."], "values": {"formation_energy_eV_per_atom": -0.728, "energy_above_hull_meV_per_atom": 28, "cohesive_energy_eV_per_atom": 3.61, "band_gap_eV": 0.0, "states_at_fermi_level_per_eV_per_atom": 0.51, "unenhanced_sommerfeld_coefficient_mJ_per_K2_per_mol_of_atoms": 1.21, "density_g_per_cm3": 6.05, "volume_Å3_per_atom": 22.56, "magnetic_order": "none", "formation_energy_with_spin_orbit_eV_per_atom": -0.71, "band_gap_with_spin_orbit_eV": 0.0, "states_at_fermi_level_with_spin_orbit_per_eV_per_atom": 0.52, "dimensions_of_bonding": 3, "is_polar": true, "nearest_neighbours_Å": {"Mg–Pt": 2.72, "Pt–In": 2.81, "Ca–Pt": 2.98}, "neighbours": {"Ca1": "3 Pt (1 at 2.98 and 2 at 3.10 Å), 8 Mg (1 at 3.33, 1 at 3.36 and 6 at 3.48 Å) and 2 In at 3.35 Å", "Ca2": "3 Pt (1 at 3.02 and 2 at 3.07 Å), 7 Mg at 3.31 to 3.52 Å and 3 In (2 at 3.40 and 1 at 3.47 Å)", "Mg1": "3 Pt (2 at 2.72 and 1 at 2.75 Å), 3 Mg (2 at 2.99 and 1 at 3.49 Å), 1 In at 3.14 Å and 5 Ca (1 at 3.31, 2 at 3.48 and 2 at 3.52 Å)", "Mg2": "3 Pt (2 at 2.73 and 1 at 2.75 Å), 4 Mg (2 at 2.99, 1 at 3.12 and 1 at 3.49 Å) and 5 Ca (1 at 3.36, 2 at 3.46 and 2 at 3.48 Å)", "Mg3": "3 Pt (2 at 2.74 and 1 at 2.77 Å), 3 In (2 at 3.11 and 1 at 3.27 Å), 1 Mg at 3.12 Å and 5 Ca (1 at 3.33, 2 at 3.41 and 2 at 3.48 Å)", "Pt1": "5 Mg (2 at 2.73, 2 at 2.74 and 1 at 2.75 Å), 1 In at 2.82 Å and 3 Ca (1 at 2.98 and 2 at 3.10 Å)", "Pt2": "4 Mg (2 at 2.72, 1 at 2.75 and 1 at 2.77 Å), 2 In at 2.81 Å and 3 Ca (1 at 3.02 and 2 at 3.07 Å)", "In": "3 Pt (2 at 2.81 and 1 at 2.82 Å), 4 Mg (2 at 3.11, 1 at 3.14 and 1 at 3.27 Å) and 5 Ca (2 at 3.35, 2 at 3.40 and 1 at 3.47 Å)"}, "lowest_mixture_of_other_formulas": [{"formula": "CaMgPt", "space_group": "Pnma", "share_of_atoms": 0.562, "formation_energy_eV_per_atom": -0.872, "structure_is_by_analogy": true}, {"formula": "Mg3Pt", "space_group": "P6_3cm", "share_of_atoms": 0.25, "formation_energy_eV_per_atom": -0.62, "structure_is_from": "the Materials Project"}, {"formula": "CaIn2", "space_group": "P6_3/mmc", "share_of_atoms": 0.188, "formation_energy_eV_per_atom": -0.594, "structure_is_from": "the Materials Project"}], "energy_above_that_mixture_meV_per_atom": 28}, "structure": {"cell": {"a": 10.456, "b": 4.262, "c": 8.1, "beta": 90.39}, "sites": [["Ca", "2a", 0, 0, 0], ["Ca", "2a", 0.1182, 0, 0.5052], ["Mg", "2a", 0.3958, 0, 0.3112], ["Mg", "2a", 0.7167, 0, 0.1939], ["Mg", "2a", 0.7166, 0, 0.8093], ["Pt", "2a", 0.2852, 0, 0.0025], ["Pt", "2a", 0.8297, 0, 0.501], ["In", "2a", 0.4153, 0, 0.6987]], "relaxed_in": "r²SCAN", "before_relaxation": {"source": "a calculated one from the Open Quantum Materials Database", "space_group": "Cm", "cell": {"a": 10.464, "b": 4.311, "c": 8.082, "beta": 90.1}, "sites": [["Ca", "2a", 0, 0, 0], ["Ca", "2a", 0.1228, 0, 0.5034], ["Mg", "2a", 0.4006, 0, 0.3091], ["Mg", "2a", 0.7166, 0, 0.1939], ["Mg", "2a", 0.7171, 0, 0.8084], ["Pt", "2a", 0.2853, 0, 0.0027], ["Pt", "2a", 0.833, 0, 0.4989], ["In", "2a", 0.4197, 0, 0.6983]]}}, "notes_on_the_results": {"notes": ["The formation energy is relative to fcc Ca, hcp Mg, fcc Pt and tetragonal In.", "No moments survive from a start with parallel spins."]}, "run_times": {"relaxation_and_ground_state": ["The learned potential PET-MAD, first guess at the structure, which DFT may not use (8 atoms): 13 s on 4 vCPUs (AMD EPYC).", "Our DFT code, r²SCAN single point, 3 runs (8 atoms): from 16 s (200 k-points, light settings) to 34 s (200 k-points, spin-polarised, light settings) on 4 vCPUs (AMD EPYC), summing to 72 s.", "Our DFT code, r²SCAN single point (8 atoms, 480 k-points): 13 s on 16 vCPUs (AMD EPYC).", "Our DFT code, r²SCAN relaxation, 2 runs (8 atoms, 5 steps): 18 s (240 k-points) and 20 s (480 k-points) on 16 vCPUs (AMD EPYC).", "Our DFT code, r²SCAN single point with band energies (8 atoms, 240 k-points, bands at 347 k-points): 16 s on 16 vCPUs (AMD EPYC).", "Our DFT code, r²SCAN single point with density of states (8 atoms, 108 k-points, 864-point k-mesh for the density of states): 16 s on 16 vCPUs (AMD EPYC).", "Our DFT code, r²SCAN+SOC single point with density of states (8 atoms, 108 k-points, 864-point k-mesh for the density of states): 44 s on 16 vCPUs (AMD EPYC).", "Together these used 40 vCPU-minutes."]}}